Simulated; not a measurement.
{"formula": "TiTa2VC4", "space_group": "P2/m", "property": "electric field gradients and quadrupole couplings", "method": {"name": "r²SCAN", "program": "dft", "known_error": "In our tests on 74 crystals, none a known magnet or with a U, 83 quadrupole couplings lay typically 10% from the measured ones, but small ones can be far off, and in four salts with nearly degenerate d orbitals Fe's Mössbauer splittings were mostly 1.6 to 3 times too large."}, "notes": ["The gradients are for atoms at rest. Vzz is the tensor's principal value of largest size. A coupling is the size of eQVzz/h, for the isotope's tabulated quadrupole moment Q (Stone, IAEA, INDC(NDS)-0833, 2021). A site's number counts its element's sites in the structure's order.", "Spin–orbit coupling is left out, which can move the gradients at and beside Ta. In our tests it moved some heavy elements' by next to nothing, and Bi's in Bi₂Se₃ by over half.", "The gradients are those of the magnetic state, whose order, uneven filling of the orbitals or slight distortion can give a site a gradient or an asymmetry that the structure's symmetry forbids. Where it makes a site's atoms differ, the largest is given. An NQR line leaves out the hyperfine field of that order, which would split it.", "The remaining notes are on the crystal's structure and ground state.", "r²SCAN can give a metal moments that are too large, or that the real one lacks, and can choose the wrong order."], "caution": "Some of these results are doubtful; see the notes after them.", "values": {"sites": {"Ti": {"Vzz_1e21_V_per_m2": 0.47, "asymmetry": 0.78, "isotope": "49Ti", "quadrupole_coupling_size_MHz": 2.82, "highest_NQR_line_MHz": 0.566}, "Ta1": {"Vzz_1e21_V_per_m2": 2.78, "asymmetry": 0.97, "isotope": "181Ta", "quadrupole_coupling_size_MHz": 213, "highest_NQR_line_MHz": 41.0}, "Ta2": {"Vzz_1e21_V_per_m2": -2.48, "asymmetry": 0.8, "isotope": "181Ta", "quadrupole_coupling_size_MHz": 190, "highest_NQR_line_MHz": 38.0}, "V": {"Vzz_1e21_V_per_m2": -0.68, "asymmetry": 0.22, "Vzz_axis": "along c", "isotope": "51V", "quadrupole_coupling_size_MHz": 0.856, "highest_NQR_line_MHz": 0.182}, "C1": {"Vzz_1e21_V_per_m2": -0.15, "asymmetry": 0.89}, "C2": {"Vzz_1e21_V_per_m2": 0.15, "asymmetry": 0.0}}}, "structure": {"cell": {"a": 5.318, "b": 3.1, "c": 5.357, "beta": 109.55}, "sites": [["Ti", "1a", 0, 0, 0], ["Ta", "1e", 0.5, 0.5, 0], ["Ta", "1g", 0.5, 0, 0.5], ["V", "1f", 0, 0.5, 0.5], ["C", "2m", 0.2435, 0, 0.7466], ["C", "2n", 0.2446, 0.5, 0.2498]], "relaxed_in": "r²SCAN", "starting_structure": "a calculated one from the Alexandria database"}, "ground_state": {"method": "r²SCAN", "program": "dft", "energy_above_hull_meV_per_atom": 53, "magnetic_order": "antiferromagnetic"}, "notes_on_the_results": {"notes": ["At V, a coarser mesh of k-points changes the gradient by 12%.", "By Löwdin's projections, V's d orbitals hold 3.71 electrons, and dxy + dx²−y² − (dxz + dyz)/2 − dz² is −0.02, with z along the axis of Vzz. These counts move charge from anions to cations, so they compare only between sites with like neighbours, and to about 0.03 electron. A positive imbalance makes Vzz more positive, but uneven p orbitals, which aren't counted, often outweigh it.", "At Ti, Ta1, Ta2, C1 and C2, a coarser mesh of k-points may change the gradient by up to a quarter, or by 0.04 × 10²¹ V/m² where it is small.", "Where the asymmetry is near 1, Vzz's sign and axis say little."]}, "run_times": {"this_property": ["r²SCAN single point with electric field gradients, 2 runs (16 atoms, spin-polarised): 44 s (504 k-points) and 76 s (1,080 k-points) on 16 vCPUs (AMD EPYC).", "r²SCAN single point (16 atoms, 504 k-points, spin-polarised): 48 s on 16 vCPUs (AMD EPYC).", "Together these used 45 vCPU-minutes."]}}